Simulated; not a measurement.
{"material": "amorphous SiO₂/largely crystalline HfO₂ with an oxide layer of 50% Lu and 50% Pa", "family": "dipole layers between amorphous silica and largely crystalline hafnia", "design": {"dopant": "Lu", "codopant": "Pa", "share": 50}, "added_cations_1e14_per_cm2": {"Lu": 3.63, "Pa": 3.63}, "method": "Learned potentials made this structure. NEP89 quenched the two films, and PET-MAD relaxed them, and then, with every mass set to 25 u, melted the middle of the stack at 5000 K, held it at 3200 K for 4.5 ps, cooled it to 1400 K in 9 ps and then to 100 K, and relaxed it. r²SCAN at 500 eV (PAW, Γ point, dipole correction) then relaxed it for up to 12 steps, towards 0.12 eV/Å. Atoms tagged 0 stayed where the potentials put them, and those tagged 2 moved as one body. The undoped stacks' and crystalline oxides' values were calculated beforehand in the DFT code, with the same PAW files. A threshold shift is the vacuum step of a blank, which is the same stack with a layer of HfO₂, less this stack's.", "check_against_measurements": "This method missed its check: for six elements, differences between mean shifts were 0.32 V off, where 0.25 was allowed and predicting no change gives 0.44. That supports a large change's direction, and not its size. The other quantities are unchecked. No measured shift was compared for Lu. No measured shift was compared for Pa.", "limits": "There is no silicon channel, gate metal or fixed charge, and the layer was put at the interface by hand. The potentials have no explicit long-range electrostatics. PET-MAD's energies favour large dipoles more than r²SCAN's do, so it probably exaggerates differences between layers. The slab's free faces can set its gap. The melt's height is fixed by an assumed volume for each oxide, which the added thickness mostly repeats.", "note": "This is one small glass. Its step scatters from glass to glass by 0.6 to 1.2 V, depending on the layer, so only the mean of many is a prediction. A state's shares are as the DFT code divides it among the atoms, and another division would give other shares.", "zero_of_the_shifts": "The blank only adds HfO₂ to HfO₂, which should shift nothing, yet its vacuum step lies 0.26 ± 0.05 V from that of the stack with no layer, for an unknown cause. So the zero of these shifts is unsure by about that much, and those from the blank were mostly more negative than the measured ones.", "threshold_shift_of_all_cells_V": {"mean": 0.011, "standard_error": 0.061, "cells": 128, "mean_from_the_stack_with_no_layer": 0.276}, "r2SCAN": {"vacuum_step_hafnia_less_silica_eV": -0.764, "slab_gap_eV": 2.186, "highest_filled_state_shares": {"Si": 0.0, "O": 0.95, "Hf": 0.05, "Lu": 0.0, "Pa": 0.0}, "lowest_empty_state_shares": {"Si": 0.0, "O": 0.11, "Hf": 0.01, "Lu": 0.0, "Pa": 0.88}, "threshold_shift_V": -1.088, "largest_force_left_eV_per_angstrom": 0.16, "dopants": {"Lu": {"effective_coordination_number": 5.68, "oxygen_bond_angstrom": 2.236, "share_of_its_oxygens_on_Si": 0.24, "share_of_its_oxygens_on_Hf": 0.81}, "Pa": {"effective_coordination_number": 5.15, "oxygen_bond_angstrom": 2.163, "share_of_its_oxygens_on_Si": 0.29, "share_of_its_oxygens_on_Hf": 0.76}}, "Si_O_Si_bridges": 39, "oxygens_on_one_Si": 18, "O_O_bonds": 0}, "structure_from_the_learned_potentials": {"cell_angstrom": [10.5, 10.5, 29.0], "elements": "Si Si Si O O O O O Si O O O O O O O O O Si O Si O O O Si O O O O O Si O Si O O Si Si O Si Si Si O O O Si O O O Si O O Si O Si Si O O O O O O O O Si O O O Si Si O Si Si Hf O O Hf Hf O Hf O O O O O O Hf O Hf O Hf Hf O O Hf Hf O O O O Hf O O Hf O O O O Hf Hf Hf O Hf O O O O O Hf O O O O O Hf O Hf Hf O Hf O O O Hf O Hf O O O O O Hf O O O Lu O O O O Lu O O Pa O Lu O O O O Pa Pa Lu O O O Pa O O", "tags": "101000110010010110110100101010110101100011110110011011010001100101011000122122212221121222221212122211121121112211112121112121221111222221211121111111111111111111111111", "positions_angstrom": [[5.386, 7.816, 11.155], [5.356, 6.507, 5.653], [5.496, 1.702, 8.994], [4.18, 5.397, 5.492], [1.628, 4.806, 5.42], [1.114, 8.47, 7.587], [4.867, 2.686, 10.091], [0.576, 2.041, 17.558], [8.049, 5.33, 5.865], [6.78, 2.412, 8.318], [3.406, 8.696, 16.357], [6.089, 2.103, 5.801], [2.906, 4.525, 7.716], [3.027, 2.953, 12.087], [0.042, 10.028, 5.788], [6.951, 5.391, 15.903], [5.829, 6.402, 11.768], [6.75, 5.894, 5.059], [2.707, 5.58, 8.951], [2.043, 9.985, 12.233], [1.043, 8.726, 5.995], [5.537, 7.915, 9.555], [2.514, 9.02, 5.435], [9.442, 9.755, 8.121], [0.852, 1.855, 9.252], [4.476, 9.098, 7.339], [2.201, 7.576, 13.528], [7.927, 3.803, 6.373], [9.941, 9.44, 12.196], [8.487, 1.21, 6.57], [10.455, 4.642, 10.178], [2.401, 2.296, 9.519], [0.017, 8.71, 8.745], [10.245, 4.742, 11.746], [3.513, 2.834, 5.779], [7.294, 6.873, 16.505], [6.185, 0.201, 11.467], [0.571, 7.324, 5.334], [4.574, 1.642, 6.152], [4.758, 7.742, 8.173], [9.458, 4.101, 13.028], [0.475, 0.838, 10.476], [5.946, 0.407, 9.882], [5.155, 1.054, 12.427], [0.358, 5.767, 5.773], [0.025, 3.159, 9.605], [0.906, 8.925, 10.07], [5.62, 6.753, 7.235], [9.351, 6.058, 8.299], [1.206, 5.588, 9.659], [9.039, 5.062, 9.489], [4.083, 9.208, 5.758], [3.471, 4.803, 10.18], [3.389, 3.185, 10.515], [9.804, 0.37, 6.992], [9.587, 7.451, 9.052], [4.896, 7.964, 5.034], [0.142, 5.61, 7.394], [4.504, 1.344, 7.757], [7.581, 0.744, 12.128], [4.135, 3.805, 16.162], [0.369, 1.413, 7.697], [4.37, 0.25, 5.334], [3.703, 4.55, 17.55], [9.456, 5.36, 5.038], [5.377, 3.626, 13.59], [3.315, 7.041, 8.339], [0.654, 9.95, 11.286], [3.026, 8.694, 12.78], [8.207, 6.273, 7.185], [3.06, 4.377, 6.093], [7.349, 2.369, 6.781], [2.925, 1.903, 16.621], [9.898, 5.315, 23.91], [6.401, 8.122, 23.966], [7.967, 5.776, 19.83], [1.152, 9.273, 23.534], [9.9, 0.065, 23.911], [8.149, 4.023, 23.539], [7.826, 4.127, 18.774], [1.15, 7.803, 22.144], [1.148, 5.279, 21.952], [2.899, 5.316, 23.906], [7.07, 2.473, 15.5], [1.737, 0.347, 15.589], [2.9, 1.44, 22.436], [9.69, 6.666, 20.218], [8.152, 9.272, 23.539], [6.397, 2.873, 23.966], [6.399, 1.436, 22.441], [1.149, 4.023, 23.534], [8.147, 2.552, 22.152], [9.789, 3.792, 16.04], [2.901, 6.689, 22.436], [8.28, 0.52, 19.677], [4.658, 0.029, 21.953], [3.014, 1.505, 20.345], [2.901, 8.126, 23.961], [4.655, 5.28, 21.954], [4.65, 4.023, 23.536], [10.052, 1.304, 20.212], [10.065, 9.717, 17.095], [9.652, 3.522, 17.968], [8.15, 7.802, 22.15], [8.386, 9.186, 19.22], [6.431, 1.137, 20.204], [8.149, 5.276, 21.956], [10.325, 5.797, 15.666], [1.518, 9.395, 17.049], [5.164, 9.666, 15.781], [4.652, 7.804, 22.148], [9.898, 1.437, 22.439], [2.955, 6.427, 20.292], [4.671, 2.109, 18.078], [8.238, 1.808, 18.023], [5.714, 10.361, 17.573], [8.149, 0.027, 21.956], [2.812, 7.008, 15.38], [6.399, 5.313, 23.913], [1.703, 5.293, 15.076], [6.134, 7.911, 16.126], [3.832, 8.149, 11.492], [1.148, 0.028, 21.952], [6.689, 2.047, 13.566], [9.903, 8.125, 23.962], [4.541, 6.718, 19.293], [4.653, 9.273, 23.537], [1.148, 2.552, 22.145], [9.525, 8.084, 18.039], [0.365, 3.841, 19.564], [7.581, 6.845, 18.115], [7.852, 3.656, 12.852], [6.401, 6.687, 22.44], [4.65, 2.554, 22.147], [9.899, 6.688, 22.438], [6.4, 0.063, 23.915], [2.901, 0.066, 23.905], [7.381, 7.455, 13.647], [2.898, 2.875, 23.96], [0.953, 7.588, 16.001], [1.308, 2.057, 19.47], [4.385, 6.047, 14.371], [9.9, 2.875, 23.963], [3.216, 6.116, 17.478], [3.198, 1.025, 13.556], [5.074, 4.79, 18.425], [10.297, 2.849, 13.488], [3.988, 9.474, 13.824], [4.366, 1.109, 15.452], [3.227, 4.206, 13.93], [0.943, 8.058, 18.624], [6.267, 6.597, 20.338], [8.323, 9.408, 13.648], [9.264, 5.428, 13.981], [0.072, 1.845, 15.274], [9.228, 0.409, 14.486], [8.799, 7.389, 16.038], [4.375, 8.665, 19.238], [2.57, 3.539, 18.128], [6.452, 5.583, 13.682], [6.393, 2.927, 17.323], [1.065, 5.954, 19.484], [6.279, 9.084, 11.739], [10.12, 5.664, 17.749], [2.219, 2.573, 14.815], [4.572, 0.222, 19.359], [2.537, 0.413, 18.133], [6.625, 10.402, 14.514]]}, "structure_after_r2SCAN": {"cell_angstrom": [10.5, 10.5, 29.0], "elements": "Si Si Si O O O O O Si O O O O O O O O O Si O Si O O O Si O O O O O Si O Si O O Si Si O Si Si Si O O O Si O O O Si O O Si O Si Si O O O O O O O O Si O O O Si Si O Si Si Hf O O Hf Hf O Hf O O O O O O Hf O Hf O Hf Hf O O Hf Hf O O O O Hf O O Hf O O O O Hf Hf Hf O Hf O O O O O Hf O O O O O Hf O Hf Hf O Hf O O O Hf O Hf O O O O O Hf O O O Lu O O O O Lu O O Pa O Lu O O O O Pa Pa Lu O O O Pa O O", "tags": "101000110010010110110100101010110101100011110110011011010001100101011000122122212221121222221212122211121121112211112121112121221111222221211121111111111111111111111111", "positions_angstrom": [[5.462, 8.055, 11.077], [5.356, 6.507, 5.653], [5.487, 1.728, 8.983], [4.18, 5.397, 5.492], [1.628, 4.806, 5.42], [1.114, 8.47, 7.587], [4.88, 2.753, 10.053], [0.94, 2.59, 17.555], [8.049, 5.33, 5.865], [6.78, 2.412, 8.318], [3.895, 9.154, 16.338], [6.089, 2.103, 5.801], [2.906, 4.525, 7.716], [3.029, 3.056, 12.041], [0.042, 10.028, 5.788], [7.272, 5.902, 15.884], [5.822, 6.638, 11.728], [6.75, 5.894, 5.059], [2.71, 5.597, 8.938], [1.986, 10.157, 12.143], [1.043, 8.726, 5.995], [5.639, 8.001, 9.481], [2.514, 9.02, 5.435], [9.442, 9.755, 8.121], [0.859, 1.928, 9.193], [4.476, 9.098, 7.339], [2.321, 7.538, 13.125], [7.927, 3.803, 6.373], [9.865, 9.591, 12.087], [8.487, 1.21, 6.57], [10.506, 4.658, 10.153], [2.415, 2.317, 9.51], [0.017, 8.71, 8.745], [10.461, 4.489, 11.73], [3.513, 2.834, 5.779], [7.723, 7.421, 16.277], [6.219, 0.383, 11.473], [0.571, 7.324, 5.334], [4.574, 1.642, 6.152], [4.758, 7.742, 8.173], [9.611, 4.17, 13.096], [0.383, 0.992, 10.436], [5.922, 0.454, 9.887], [5.132, 1.159, 12.426], [0.358, 5.767, 5.773], [0.078, 3.29, 9.346], [0.899, 9.039, 10.044], [5.62, 6.753, 7.235], [9.351, 6.058, 8.299], [1.227, 5.657, 9.662], [9.061, 5.138, 9.572], [4.083, 9.208, 5.758], [3.49, 4.849, 10.166], [3.398, 3.229, 10.474], [9.804, 0.37, 6.992], [9.599, 7.455, 9.047], [4.896, 7.964, 5.034], [0.142, 5.61, 7.394], [4.504, 1.344, 7.757], [7.576, 1.064, 12.059], [4.536, 4.376, 16.068], [0.369, 1.413, 7.697], [4.37, 0.25, 5.334], [4.028, 5.156, 17.418], [9.456, 5.36, 5.038], [5.427, 3.952, 13.355], [3.315, 7.041, 8.339], [0.597, 10.102, 11.214], [2.986, 8.857, 12.533], [8.207, 6.273, 7.185], [3.06, 4.377, 6.093], [7.349, 2.369, 6.781], [3.306, 2.501, 16.47], [10.226, 6.165, 23.711], [6.73, 8.972, 23.767], [8.293, 6.541, 19.658], [1.48, 10.123, 23.336], [10.228, 0.915, 23.712], [8.477, 4.873, 23.34], [8.199, 4.875, 18.625], [1.478, 8.654, 21.945], [1.476, 6.129, 21.753], [3.227, 6.166, 23.707], [7.173, 3.058, 15.352], [2.011, 0.846, 15.458], [3.228, 2.29, 22.237], [10.006, 7.456, 20.002], [8.48, 10.122, 23.34], [6.725, 3.723, 23.768], [6.727, 2.286, 22.242], [1.477, 4.874, 23.335], [8.476, 3.402, 21.954], [10.223, 4.3, 15.992], [3.229, 7.54, 22.237], [8.602, 1.27, 19.474], [4.986, 0.879, 21.754], [3.4, 2.258, 20.154], [3.229, 8.976, 23.762], [4.983, 6.13, 21.755], [4.978, 4.873, 23.338], [10.298, 2.146, 20.053], [10.527, 10.418, 16.979], [10.032, 4.193, 17.889], [8.479, 8.652, 21.951], [8.838, 9.927, 19.067], [6.771, 1.921, 20.017], [8.477, 6.126, 21.757], [10.737, 6.256, 15.489], [2.018, 9.891, 16.931], [5.569, 10.243, 15.898], [4.98, 8.654, 21.949], [10.226, 2.287, 22.24], [3.27, 7.221, 20.131], [5.139, 2.63, 17.815], [8.603, 2.531, 17.787], [6.251, 10.847, 17.6], [8.477, 0.877, 21.758], [3.196, 7.636, 15.059], [6.727, 6.164, 23.714], [2.124, 5.818, 15.07], [6.684, 8.526, 15.743], [3.924, 8.554, 11.263], [1.476, 0.879, 21.753], [6.668, 2.29, 13.511], [10.231, 8.975, 23.763], [4.836, 7.414, 19.107], [4.982, 10.123, 23.338], [1.476, 3.402, 21.946], [9.895, 8.786, 17.864], [0.781, 4.574, 19.447], [7.992, 7.581, 17.879], [7.962, 3.945, 12.849], [6.729, 7.537, 22.241], [4.978, 3.404, 21.948], [10.227, 7.538, 22.239], [6.728, 0.913, 23.716], [3.229, 0.916, 23.706], [7.713, 7.527, 13.397], [3.226, 3.726, 23.761], [1.404, 8.219, 15.775], [1.647, 2.789, 19.405], [4.723, 6.433, 14.254], [10.228, 3.725, 23.765], [3.548, 6.712, 17.386], [3.168, 1.282, 13.537], [5.41, 5.382, 18.315], [10.173, 2.833, 13.73], [3.785, 9.462, 13.816], [4.626, 1.487, 15.239], [3.34, 4.681, 13.654], [1.306, 8.7, 18.455], [6.601, 7.396, 20.112], [8.418, 9.52, 13.666], [9.681, 5.611, 13.877], [0.089, 1.896, 15.564], [9.557, 0.262, 14.558], [9.211, 7.907, 15.727], [4.66, 9.359, 19.114], [2.946, 4.095, 17.992], [6.632, 5.777, 13.529], [6.748, 3.777, 17.165], [1.397, 6.659, 19.362], [6.376, 9.266, 11.756], [10.514, 6.309, 17.57], [2.529, 3.087, 14.715], [4.932, 0.911, 19.278], [3.077, 0.949, 17.914], [6.872, 10.894, 14.463]]}, "run_times": ["melt and quench of 2 cells with the learned potential PET-MAD, 64 runs (168 atoms): 2,762 to 5,632 s each on 4 vCPUs (AMD EPYC, Intel Xeon).", "r²SCAN relaxation, 128 runs (168 atoms): 359 to 2,607 s each on 16 vCPUs (AMD EPYC, Intel Xeon).", "HSE06 single point, 4 runs (168 atoms): 468 to 1,078 s each on 16 vCPUs (AMD EPYC, Intel Xeon)."]}